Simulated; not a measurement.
{"formula": "Yb2Mn12P7", "space_group": "P-6", "property": "orbital make-up of the electronic states", "method": {"name": "r²SCAN, with Löwdin's projections of the states", "program": "our DFT code", "known_error": "In our tests on 61 crystals, our DFT code and VASP agreed within 0.05 eV on a centre and 1 point on a share nine times in ten, but another choice of orbitals often changes a share by 10 to 60% of itself, and typically moves a centre by 0.1 eV, or by 0.3 for an early metal's d and 0.7 for a metal's p."}, "notes": ["Our DFT code projects the states on free atoms' orbitals, made orthogonal by Löwdin's method, and our own script averages over energy, so counts and shares are approximate.", "A shell's centre is the mean energy of the middle 80% of its filled states, over all its element's atoms, and its marks are the means around their 10% and 90% points. Its count includes its share of the bonds, so a formally empty shell has one too.", "Energies are from the Fermi level, and states are counted down to −12 eV, or −17 for Yb 5d and P 3p. A shell may have gaps between its marks, so its centre is a mean and needn't be a level. Weight in a distant band can pull a mark far out, and the centre too.", "Densities of states are of both spins, and are converged to about 5%, except beside narrow peaks and in dips. Those at the Fermi level are averaged over about 0.1 eV, so beside a steep edge they take in its tail.", "The rest of the states lies in shells that aren't named, such as most elements' outer s, or in no orbital, as between the atoms. Most metals' empty p shells aren't projected on, so their neighbours' counts and shares take in part of that weight.", "The d shell of Yb is wide enough to take in part of the neighbours' states, so its weight in the filled states and at the Fermi level can be too high.", "These states are calculated without spin–orbit coupling, which would split Yb 4f.", "The remaining notes are on the crystal's structure and ground state.", "r²SCAN binds trivalent Yb too weakly, by about 0.6 eV for each Yb atom beyond its usual error, and divalent YbCl₂ by 0.4, in our tests against measurement. It also puts Yb's filled 4f levels too high, which narrows the gap of a compound of divalent Yb or closes it.", "r²SCAN can give a metal moments that are too large, or that the real one lacks, and can choose the wrong order.", "r²SCAN's large moments on Mn made several metals' volumes over 5% too large in our tests."], "caution": "The crystal's structure or ground state is in some doubt; see the notes after the results.", "values": {"filled_shells": {"Yb 5d": {"electrons_per_atom": 2.3, "centre_eV": null, "lower_mark_eV": null, "upper_mark_eV": -0.7}, "Yb 4f": {"electrons_per_atom": 13.7, "centre_eV": -0.45, "lower_mark_eV": -0.6, "upper_mark_eV": -0.3}, "Mn 3d": {"electrons_per_atom": 5.8, "centre_eV": -2.81, "lower_mark_eV": -5.1, "upper_mark_eV": -0.8}, "P 3p": {"electrons_per_atom": 4.0, "centre_eV": -4.7, "lower_mark_eV": -6.6, "upper_mark_eV": -1.7}}, "states_at_the_fermi_level_per_eV_per_atom": 0.54, "mean_states_per_eV_per_atom_in_ranges_from_the_fermi_level": {"−1.5 to 0 eV": 1.47, "−0.3 to 0 eV": 0.77, "0 to 0.3 eV": 0.56, "0 to 1.5 eV": 0.62}, "shares_at_the_fermi_level_percent": {"Mn 3d": 64, "Yb 4f": 13, "P 3p": 7, "Yb 5d": 6, "the rest": 10}, "states_at_the_fermi_level_per_eV_per_atom_of_its_element": {"Yb 5d": 0.35, "Yb 4f": 0.76, "Mn 3d": 0.6, "P 3p": 0.11}}, "structure": {"cell": {"a": 9.651, "c": 3.676}, "sites": [["Yb", "1a", 0, 0, 0], ["Yb", "1d", "1/3", "2/3", 0.5], ["Mn", "3j", 0.0979, 0.3828, 0], ["Mn", "3j", 0.3921, 0.218, 0], ["Mn", "3k", 0.0516, 0.7657, 0.5], ["Mn", "3k", 0.5363, 0.1049, 0.5], ["P", "1e", "2/3", "1/3", 0], ["P", "3j", 0.0844, 0.6219, 0], ["P", "3k", 0.2481, 0.0448, 0.5]], "relaxed_in": "r²SCAN", "starting_structure": "a calculated one from the Materials Project"}, "ground_state": {"method": "r²SCAN", "program": "our DFT code", "energy_above_hull_meV_per_atom": 0, "magnetic_order": "antiferromagnetic"}, "notes_on_the_results": {"notes": ["Part of Yb 5d lies far down, among the s bands, which pull its lower mark down to −12.0 eV, and can pull its centre too, which comes out at −4.62 eV, so neither is given as a value.", "Within 1.5 eV of the Fermi level the density of states, per eV and atom and averaged over about 0.1 eV, is highest (4.97) at −0.45 eV. It stays above half of that from −0.58 to −0.33 eV. Within 1.5 eV of the Fermi level it is lowest (0.53) at +0.05 eV.", "The remaining notes are on the crystal's structure and ground state.", "A non-collinear magnetic order, of which none was calculated, is likely to be lower.", "In its magnetic order, a distortion strains the crystal by up to 0.3% and shifts atoms by up to 0.03 Å, which is averaged out in the structure that is given.", "Spin–orbit coupling takes the ground state's density of states at the Fermi level from 0.54 to 0.67 per eV per atom."]}, "run_times": {"this_property": ["Our DFT code, r²SCAN single point with density of states (42 atoms, 120 k-points, 504-point k-mesh for the density of states, spin-polarised): 46 min on 16 vCPUs (AMD EPYC)."]}}